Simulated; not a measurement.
{"formula": "YNi2PaO6", "space_group": "P2_1/c", "property": "magnetic ground state among collinear orders", "method": {"name": "r²SCAN+U (U = 2.4 eV on Ni)", "program": "dft", "known_error": "On oxides and halides with a U in our tests, it told rightly whether a magnet has a net moment or is an antiferromagnet in 158 of 184, missed measured ordered moments by 0.3 μB on average, and gave an order to 10 of 11 that really have none."}, "notes": ["The moments are spins alone, and a site's is that within a sphere whose radius is about 0.4 of its atom's shortest bond.", "A label such as O1 counts that element's sites, in the structure's order.", "The values with spin–orbit coupling rest on a further run, with no atom moved and the spins started along c. All the others leave it out.", "Few compounds of Pa have been made, so a missing competing phase is likelier than usual.", "In our tests on oxides of divalent Mn or Ni, the gap in r²SCAN with a U was mostly too narrow, by up to 1.8 eV."], "caution": "Some of these results are doubtful; see the notes after them.", "structure": {"cell": {"a": 5.481, "b": 5.587, "c": 9.873, "beta": 123.13}, "sites": [["Y", "2a", 0, 0, 0], ["Ni", "4e", 0.2322, 0.0228, 0.7482], ["Pa", "2d", 0.5, 0, 0.5], ["O", "4e", 0.1051, 0.127, 0.2527], ["O", "4e", 0.2452, 0.6575, 0.0811], ["O", "4e", 0.4375, 0.1711, 0.0856]], "relaxed_in": "r²SCAN+U (U = 2.4 eV on Ni)", "starting_structure": "a calculated one from the Alexandria database"}, "values": {"magnetic_order": "antiferromagnetic", "kind_of_order_is_decided_in_this_method": true, "net_moment_μB_per_formula_unit": 0.0, "site_moments_μB": {"Ni": [1.65, -1.65], "O1": [0.08, -0.08], "O2": [0.04, -0.04], "O3": [0.05, -0.05]}, "with_spin_orbit": {"sizes_of_spin_moments_μB": {"Ni": 1.64}}, "without_it_on_the_same_k_points": {"sizes_of_spin_moments_μB": {"Ni": 1.65}}, "list_of_orders": [{"order": "the ground state's order (spins opposed in none of the Ni–Ni pairs at 3.79 Å, none at 4.04 Å and all at 4.11 Å)", "energy_meV_per_magnetic_atom": -1.2}, {"order": "parallel spins", "energy_meV_per_magnetic_atom": 0}, {"order": "spins opposed in none of the Ni–Ni pairs at 3.79 Å, all at 4.04 Å and none at 4.11 Å", "energy_meV_per_magnetic_atom": 0.1}, {"order": "spins opposed in none of the Ni–Ni pairs at 3.79 Å, all at 4.04 Å and all at 4.11 Å", "energy_meV_per_magnetic_atom": 1.1}, {"order": "spins opposed in all of the Ni–Ni pairs at 3.79 Å, none at 4.04 Å and none at 4.11 Å", "energy_meV_per_magnetic_atom": 4.8}]}, "ground_state": {"method": "r²SCAN+U", "program": "dft", "energy_above_hull_meV_per_atom": 267}, "notes_on_the_results": {"notes": ["By their coarse meshes of k-points, the list's energies can be several meV off.", "Spins are parallel out to 4.04 Å, and opposed in all of the Ni–Ni pairs at 4.11 Å and in all at 4.18 Å. The spins form alternating (001) layers, 4.1 Å apart.", "This is the lowest state found from 14 collinear starts. The list's distances and energies, per Ni, are from rougher runs with fewer k-points, on the structure relaxed from parallel spins. With the full k-points, and relaxed only where that promised a gain, this state lies 1.2 meV per Ni below parallel spins. Relaxing this order promised next to no gain, so its structure is the one to which the parallel start relaxed. The list leaves out further states, from +2.2 up.", "The electrons with a U may settle in several states, and this is the lowest that a search found in this cell."]}}